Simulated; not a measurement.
{"molecule": "Te(tBu)", "what": "The cross section and rate for the ionisation of (tert-butyl)tellurium by electrons, with its polarisability, in the gas", "formula": "C4H9Te", "ligands": {"tBu": "tert-butyl"}, "about": "Each species is calculated as one molecule in vacuum, in its lowest form found. Molecules are chosen to fill series, and some have never been made.", "series": ["The ions of M(tBu), in the gas", "The ions of TeX, in the gas"], "method": {"structure": "The lowest form found of the neutral, a doublet, from starts that the learned potential OrbMol-v2 proposed. It was relaxed in ωB97X-D3(BJ), in PySCF.", "cross_section": "The binary-encounter-Bethe (BEB) model of Kim and Rudd (Phys. Rev. A 50, 3954), a formula with no fitted constant, on the binding and kinetic energies of Hartree–Fock orbitals from PySCF 2.15.1. Those are in def2-TZVP. The level with the largest share (94%) of the orbital that ωB97X-D3(BJ)'s ion lacks is moved to ωB97M-V's vertical ionisation energy, as is any that lies above that, and the others keep Hartree–Fock's energies, which are often too deep. The rates depend strongly on those levels, so they're rougher than the peak. It's the total over all the ions that a collision gives, but leaves out excitation followed by autoionisation. Orbitals of like energies are listed together. Atoms beyond Ne have that basis uncontracted, and SBKJC core potentials, after Huo and Kim (Chem. Phys. Lett. 319, 576). Ionisation from those cores is left out.", "on_G₀W₀'s_levels": "The same sum, on ωB97X-D3(BJ)'s orbitals in that basis, with their binding energies from PySCF's G₀W₀ (density-fitted, by analytic continuation), and with no level moved. Each estimates a band of the photoelectron spectrum, without spin–orbit coupling, though beyond about 20 eV a real band often breaks up into satellites. Levels that DFT puts deeper than 40 eV only keep DFT's energies, and are marked so. A level's make-up is Löwdin's, in the free atoms' orbitals. Each spin has levels of its own, which only roughly stand for the ion's multiplets.", "dipole_and_polarisability": "ωB97M-V without its VV10 term, in PySCF, with all electrons in x2c-TZVPPall and diffuse functions. The polarisability is the electronic part alone, from the dipole in small static fields."}, "checks_against_measurements": ["On 13 measured peak cross sections of main-group molecules (etchants, CO2 and halides of Si, Ga, Ge and Sn), BEB on Hartree–Fock's levels is off by a mean of 1.54 Å² (20.6%), and it misses the limits that were set beforehand (20% in values, 50% in their differences, and 85% of those with the right sign). Its mean signed error is -9.8%, and its largest is 3.71 Å². Its differences between related molecules are 38% off, and 10 of the 11 that are clearly not zero have the right sign. On those 13, BEB on G₀W₀'s levels is off by 22.7%, and misses the limits too. On 7 more (alcohols, oxides of nitrogen and C2H2), which are too few to judge, the two are off by 12.5% and 20.6%, or 16.1% and 19.5% with a rough value for SiMe4.", "The rates, and the cross sections away from the peak, aren't checked.", "On 240 measured photoelectron bands up to 20 eV, of 50 small closed-shell molecules with no metal (matched in order), G₀W₀ is off by a mean of 0.24 eV (1.6%) and at most 1.0 eV, which passes the limit of 3% that was set beforehand. On 58 measured first bands of closed shells, many with heavy atoms, G₀W₀ is off by a mean of 0.15 eV (1.3%) and at most 0.5 eV, which passes the limit of 3% that was set beforehand. Radicals' aren't checked.", "On 16 measured polarisabilities (of hydrides, halides, three metallocenes and OsO4), ωB97M-V is off by a mean of 0.31 Å³ (3.6%), which passes the limit of 6% that was set beforehand, as do its trends. It had no case like this one, so this counts as unchecked."], "vertical_ionisation_energy_eV": {"ωB97M-V": 8.03, "PBE0-D3(BJ)": 7.95, "r²SCAN-D4": 7.94, "B2GP-PLYP-D3(BJ)": 7.95, "CCSD(T)": 8.01}, "Hartree–Fock_orbitals_[binding_eV,kinetic_eV,electrons]": [[7.8, 12.3, 1, "moved to the ionisation energy"], [8.2, 12.6, 1], [9.7, 13.6, 1], [10.3, 23.8, 2], [13.1, 33.9, 4], [14.2, 28.4, 2], [14.9, 26.5, 4], [16.1, 21.1, 1], [16.5, 25.3, 5], [18.9, 23.9, 1], [19.6, 30.3, 1], [21.5, 24.6, 1], [22.5, 16.5, 1], [25.6, 34.8, 4], [29.9, 33.8, 2], [305.8, 435.9, 8]], "BEB_cross_section_Å²": {"10 eV": 0.711, "12 eV": 1.84, "15 eV": 3.59, "20 eV": 7.1, "30 eV": 11.9, "50 eV": 15.4, "70 eV": 15.8, "100 eV": 15.0, "200 eV": 11.4, "500 eV": 6.51, "1000 eV": 3.9}, "its_peak": {"eV": 65, "Å²": 15.9}, "BEB_rate_coefficient_for_Maxwellian_electrons_m³_per_s": {"kT = 2 eV": {"value": 9.2e-16, "with_the_methods'_highest_and_lowest_ionisation_energies": [9.2e-16, 9.5e-16]}, "kT = 3 eV": {"value": 5.5e-15, "with_the_methods'_highest_and_lowest_ionisation_energies": [5.5e-15, 5.6e-15]}, "kT = 5 eV": {"value": 2.9e-14, "with_the_methods'_highest_and_lowest_ionisation_energies": [2.9e-14, 2.9e-14]}, "kT = 10 eV": {"value": 1.3e-13, "with_the_methods'_highest_and_lowest_ionisation_energies": [1.3e-13, 1.3e-13]}}, "on_G₀W₀'s_levels": {"G₀W₀_levels_[binding_eV,kinetic_eV,electrons,make-up]": [[7.7, 12.8, 1, "97% Te 5p"], [8.1, 13.1, 1, "97% Te 5p"], [9.1, 13.9, 1, "96% Te 5p"], [9.9, 25.0, 1, "40% C 2p, 40% Te 5p"], [10.1, 24.9, 1, "41% Te 5p, 40% C 2p"], [12.2, 34.5, 4, "74% C 2p, 24% H 1s"], [13.4, 29.2, 2, "57% C 2p, 41% H 1s"], [14.0, 27.0, 4, "61% C 2p, 36% H 1s"], [15.3, 22.5, 2, "51% C 2p, 24% H 1s"], [15.4, 26.5, 4, "68% C 2p, 26% H 1s"], [17.6, 31.3, 2, "36% C 2p, 22% H 1s"], [19.2, 18.8, 1, "47% Te 5s, 29% C 2p"], [19.7, 15.5, 1, "62% Te 5s, 23% C 2p"], [22.6, 35.6, 4, "48% C 2s, 33% H 1s"], [25.6, 34.2, 2, "64% C 2s"], [279.8, 435.5, 8, "99% C 1s", "DFT's"]], "BEB_cross_section_Å²": {"8 eV": 0.0513, "10 eV": 0.914, "12 eV": 2.14, "15 eV": 4.3, "20 eV": 8.35, "30 eV": 13.7, "50 eV": 17.3, "70 eV": 17.6, "100 eV": 16.5, "200 eV": 12.5, "500 eV": 7.08, "1000 eV": 4.23}, "its_peak": {"eV": 63, "Å²": 17.7}, "BEB_rate_coefficient_for_Maxwellian_electrons_m³_per_s": {"kT = 2 eV": 1.1e-15, "kT = 3 eV": 6.6e-15, "kT = 5 eV": 3.4e-14, "kT = 10 eV": 1.5e-13}, "agreement": "Its first level, at 7.74 eV, is 2% below ωB97M-V's vertical ionisation energy without its spin–orbit shift. Its peak is 11% above that on Hartree–Fock's levels, and its rate at kT = 3 eV is 20% above theirs."}, "in_ωB97M-V": {"dipole_moment_D": 1.57, "mean_polarisability_Å³": 13.9}, "atoms_in_ωB97X-D3(BJ)_Å": "Te 0.000 0.000 0.000; C -0.030 -0.418 2.942; C -0.876 0.372 1.937; C -2.323 -0.125 1.944; C -0.815 1.870 2.243; H 1.019 -0.083 2.941; H -0.052 -1.499 2.730; H -0.432 -0.265 3.959; H -2.378 -1.202 1.726; H -2.936 0.405 1.198; H -2.773 0.052 2.937; H -1.385 2.457 1.506; H 0.222 2.238 2.242; H -1.252 2.065 3.240", "run_times": ["ωB97X-D3(BJ) relaxations of a neutral species, with its vibrations, and its single points in four functionals and with spin–orbit coupling, and its ions at that structure, its Hartree–Fock orbitals and its dipole in small fields, in PySCF (14 atoms): 590 s on 8 vCPUs (AMD EPYC).", "ωB97X-D3(BJ) single points of a neutral and its cation, with the neutral's Hartree–Fock orbitals and G0W0 levels, in PySCF (14 atoms): 91 s on 4 vCPUs (AMD EPYC)."]}